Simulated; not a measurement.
{"formula": "Ag2HgSnTe2Se2", "space_group": "C2", "property": "Raman spectrum", "method": {"name": "harmonic modes at Γ, from force constants by displacements in r²SCAN+rVV10, and Born charges and Raman tensors by perturbation theory in r²SCAN, with Placzek's formula for a powder's areas at 532 nm and 300 K, off resonance", "program": "The DFT code, with our own scripts for the modes, their symmetries and their areas", "known_error": "In our tests on 40 insulators, half of 110 measured Raman lines were met within 1.4%, and nine in ten within 7%."}, "notes": ["Strongest means of largest area. Widths aren't calculated, and a narrow line may stand taller.", "Only a few kinds of bond are examined in naming a mode's motion, so it may also stretch others.", "Stability away from Γ wasn't calculated.", "The remaining notes are on the crystal's structure and ground state.", "r²SCAN+rVV10 puts Cu's and Ag's filled d levels too high, so such a compound's gap is typically 0.6 to 1.1 eV too narrow, and can close.", "With spin–orbit coupling a gap in r²SCAN+rVV10 is usually too narrow, so it needn't be nearer the real one than the gap without."], "caution": "Some of these results are doubtful; see the notes after them.", "values": {"lines_allowed_by_symmetry": 21, "strongest_line_cm-1": null, "strongest_line_percent_of_area": null, "strongest_line_efficiency_1e-9_per_cm_per_sr": null, "total_efficiency_1e-9_per_cm_per_sr": null, "lines": [{"frequency_cm-1": 17, "symmetry": "B", "area_percent_of_strongest": null, "kinetic_energy_and_motion": "Hg 43%, Ag 30%, Te 17%"}, {"frequency_cm-1": 20, "symmetry": "A", "area_percent_of_strongest": null, "kinetic_energy_and_motion": "Ag 38%, Hg 35%, Te 19%"}, {"frequency_cm-1": 29, "symmetry": "A", "area_percent_of_strongest": null, "kinetic_energy_and_motion": "Ag 68%, Se 21%"}, {"frequency_cm-1": 37, "symmetry": "B", "area_percent_of_strongest": null, "kinetic_energy_and_motion": "Hg 50%, Te 21%, Sn 20%"}, {"frequency_cm-1": 49, "symmetry": "B", "area_percent_of_strongest": null, "kinetic_energy_and_motion": "Ag 46%, Sn 21%, Se 18%"}, {"frequency_cm-1": 50, "symmetry": "A", "area_percent_of_strongest": null, "kinetic_energy_and_motion": "Ag 46%, Sn 20%, Te 20%"}, {"frequency_cm-1": 92, "symmetry": "B", "area_percent_of_strongest": null, "kinetic_energy_and_motion": "Ag 58%"}, {"frequency_cm-1": 93, "symmetry": "A", "area_percent_of_strongest": null, "kinetic_energy_and_motion": "Ag 44%, Hg 27%"}, {"frequency_cm-1": 101, "symmetry": "B", "area_percent_of_strongest": null, "kinetic_energy_and_motion": "Ag 50%, Se 15%"}, {"frequency_cm-1": 124, "symmetry": "A", "area_percent_of_strongest": null, "kinetic_energy_and_motion": "Te 70%, Ag 17%"}, {"frequency_cm-1": 129, "symmetry": "B", "area_percent_of_strongest": null, "kinetic_energy_and_motion": "Te 70%"}, {"frequency_cm-1": 134, "symmetry": "A", "area_percent_of_strongest": null, "kinetic_energy_and_motion": "Te 67%, Ag 26%"}, {"frequency_cm-1": 136, "symmetry": "B", "area_percent_of_strongest": null, "kinetic_energy_and_motion": "Te 59%, Hg 26%"}, {"frequency_cm-1": 148, "symmetry": "B", "area_percent_of_strongest": null, "kinetic_energy_and_motion": "Se 72%, Ag 22%; stretches Ag–Se"}, {"frequency_cm-1": 149, "symmetry": "A", "area_percent_of_strongest": null, "kinetic_energy_and_motion": "Se 47%, Te 43%"}, {"frequency_cm-1": 153, "symmetry": "B", "area_percent_of_strongest": null, "kinetic_energy_and_motion": "Se 69%, Ag 24%; stretches Ag–Se"}, {"frequency_cm-1": 154, "symmetry": "A", "area_percent_of_strongest": null, "kinetic_energy_and_motion": "Se 65%, Te 22%"}, {"frequency_cm-1": 173, "symmetry": "A", "area_percent_of_strongest": null, "kinetic_energy_and_motion": "Se 63%, Ag 30%; stretches Ag–Se"}, {"frequency_cm-1": 178, "symmetry": "B", "area_percent_of_strongest": null, "kinetic_energy_and_motion": "Sn 55%, Te 42%"}, {"frequency_cm-1": 201, "symmetry": "A", "area_percent_of_strongest": null, "kinetic_energy_and_motion": "Se 59%, Sn 37%; stretches Sn–Se"}, {"frequency_cm-1": 225, "symmetry": "B", "area_percent_of_strongest": null, "kinetic_energy_and_motion": "Se 54%, Sn 45%; stretches Sn–Se"}], "optical_modes_by_where_symmetry_allows_them": {"Raman and infrared": "10A + 11B"}, "mean_electronic_permittivity": null}, "structure": {"cell": {"a": 13.912, "b": 6.209, "c": 6.188, "beta": 115.49}, "sites": [["Ag", "4c", 0.248, 0, 0.2865], ["Hg", "2a", 0, 0.5561, 0], ["Sn", "2b", 0, 0.0571, 0.5], ["Te", "4c", 0.1367, 0.7865, 0.861], ["Se", "4c", 0.1193, 0.2726, 0.3583]], "relaxed_in": "r²SCAN+rVV10", "starting_structure": "a calculated one from the Open Quantum Materials Database"}, "ground_state": {"method": "r²SCAN+rVV10", "program": "dft", "energy_above_hull_meV_per_atom": 39, "magnetic_order": "none"}, "notes_on_the_results": {"notes": ["In r²SCAN+rVV10 the crystal has almost no gap, so any laser would be in resonance.", "In r²SCAN+rVV10 the least direct gap is only 0.12 eV, under our limit of 0.3 eV, below which the response to a field may not be converged.", "In r²SCAN+rVV10 the least direct gap is only 0.12 eV, under our limit of 0.7 eV, below which a response of third order depends strongly on the gap, and may not be converged. So the lines' areas, the permittivity and any longitudinal frequency are unsettled, and nothing that rests on them counts as a value.", "Its lines under 50 cm⁻¹ aren't counted among the strongest, in the shares or in the efficiencies. They lie close to the laser's own line, and their areas go nearly as the inverse square of an unsure frequency. As calculated, and in percent of the strongest line above 50 cm⁻¹, those areas are 554 at 17, 816 at 20, 117 at 29, 3 at 37, 71 at 49 and 134 at 50 cm⁻¹.", "By the unsettled areas, the line of largest area above 50 cm⁻¹, at 154 cm⁻¹ and of symmetry A, has an efficiency of 143093 × 10⁻⁹ per cm and steradian, and 35% of the area of all the transverse lines above 50 cm⁻¹. Together, they have 414042 × 10⁻⁹ per cm and steradian.", "A spectrum might not resolve the strongest and the line at 153.2 cm⁻¹. As one line, they would have an efficiency of 191355 × 10⁻⁹ per cm and steradian, but only vibrations that symmetry makes equal count as one line here.", "In the vibration at 154 cm⁻¹, with the largest move of an atom taken as 0.1 Å, the first-order changes of length include +0.05 to +0.09 Å for Ag–Se (2.60 to 2.64 Å long, and changing most at 2.64), +0.01 to +0.02 Å for Ag–Te (2.75 to 2.80 Å long), −0.08 Å for Hg–Se (2.76 Å long) and −0.07 Å for Sn–Te (2.79 Å long).", "With a least direct gap of only 0.12 eV in r²SCAN+rVV10, the Raman strengths are rough, and in our test a gap of 1.2 eV gave ZnO the wrong strongest line. They grow fast as a gap narrows, so any error in the gap shows in them, and a laser of 2.33 eV that is near the real gap, or above it, gives other strengths, by resonance.", "The lowest frequency is too near zero to tell whether the crystal would distort, since for such a vibration a real one under 20 cm⁻¹ can't be told from an imaginary one.", "Polar modes are given at their transverse frequencies, with only the Raman area that is scattered within about 15 cm⁻¹ of those. Their longitudinal and oblique waves scatter at other frequencies, up to 232 cm⁻¹, and are left out of the lines, the total and the shares.", "Spin–orbit coupling, which this spectrum leaves out, closes the crystal's calculated gap, and if it closes the real one these values don't hold.", "The remaining notes are on the crystal's structure and ground state.", "The crystal's relaxation moved far from the starting structure."]}, "run_times": {"this_property": ["r²SCAN+rVV10 finite-difference Γ-point phonons with their ground state, 2 runs (8 atoms): 3.1 min (144 k-points) and 13 min (640 k-points) on 16 vCPUs (AMD EPYC).", "r²SCAN DFPT permittivity and Born charges with their ground state (8 atoms, 144 k-points, 648-point k-mesh for the density and further k-points of its own for the field's response): 2.3 min on 16 vCPUs (AMD EPYC).", "r²SCAN DFPT Raman tensors and χ⁽²⁾ with their ground state (8 atoms, 4×4×4 k-mesh, 8×8×8 k-mesh for the density and further k-points of its own for the field's response): 56 min on 16 vCPUs (AMD EPYC).", "Together these used 20 vCPU-hours."]}}